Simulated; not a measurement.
{"formula": "Cs(NH3)NH2", "space_group": "Pnma", "property": "point defect", "of": {"defect": "O on N's site", "site": ["N", "4c", 0.4945, 0.25, 0.7398]}, "method": {"name": "HSE06 supercell at one k-point, with the atoms held where r²SCAN left them after a search in PBEsol, and corrected for its size", "program": "VASP 6.6.1, with our DFT code for the band gap and the permittivities, and pydefect 0.10.1 for the correction"}, "notes": ["Only the nearest neighbours are listed, so longer bonds may be left out.", "The remaining notes are on the crystal's structure and ground state.", "The gap in r²SCAN is typically 20 to 30% too narrow, by our tests."], "caution": "Some of these results are doubtful; see the notes after them.", "structure": {"cell": {"a": 7.167, "b": 5.336, "c": 9.915}, "sites": [["Cs", "4c", 0.2205, 0.25, 0.071], ["N", "4c", 0.1426, 0.25, 0.376], ["N", "4c", 0.4945, 0.25, 0.7398], ["H", "4c", 0.1252, 0.25, 0.4784], ["H", "4c", 0.1362, 0.25, 0.756], ["H", "4c", 0.2849, 0.25, 0.3667], ["H", "8d", 0.0488, 0.5933, 0.2928]], "relaxed_in": "r²SCAN", "starting_structure": "a calculated one from the Materials Project"}, "values": {"host_band_gap_eV": 3.93, "stable_charges": [1, -1], "transition_levels": [{"charges": "+1/-1", "above_valence_band_eV": 3.32, "below_conduction_band_eV": 0.61}]}, "ground_state": {"method": "r²SCAN", "program": "our DFT code", "energy_above_hull_meV_per_atom": 0, "magnetic_order": "none"}, "notes_on_the_results": {"notes": ["Charges from +1 to −1 were calculated, in a supercell of 128 atoms whose images lie 12.2 Å apart. There, at one mean-value k-point, away from Γ, VASP relaxed ten defect structures with PBEsol, and then, with r²SCAN, the best at each charge that the defect held. A relaxation stops, often at its first step in the second functional, once it is predicted to gain under 4 meV more in the first or 8 meV in the second, and that gain is counted. One that runs out of steps may have up to 50 meV left. The size correction (after Kumagai and Oba) uses a static permittivity of 5.5 to 9.7 by axis. Of two sites it is on the one that is lowest at a charge of +1, by 0.51 eV in PBEsol. Its other charges were started only there, and on another site its levels may differ.", "VASP then ran HSE06 on three of the defect's structures and on the perfect cell, with the atoms held. Those are the states that were stable in r²SCAN or might become so, and the hybrid hasn't tested any other charge. The valence-band top is the perfect cell's highest level, moved by r²SCAN's step from its k-point to the true top, and the gap of 3.9 eV is HSE06's by our DFT code.", "As the Fermi level rises through the gap, the defect's charge goes from +1 to −1. (+1/−1) lies 3.32 eV above the valence-band top and 0.61 eV below the conduction-band bottom. It takes more than one electron at once (negative U), and there the charge 0 lies 0.49 eV higher by a hydrogen-like estimate.", "Counting from the valence-band top, the study from r²SCAN's energies, in the same gap, has (+1/−1) at 3.20 eV.", "At a charge of +1, it has 1 H at 0.97 Å, where N had 3 H at 1.03 Å (of which 2 H are now 1.75 Å away), and lies 0.7 Å off the site, and 2 H atoms have moved 1.1 Å away from the defect's site. At a charge of −1, it has 2 H at 1.02 to 1.07 Å, where N had 3 H at 1.03 Å (of which 1 H is now 2.31 Å away), and lies 1.0 Å off the site, and 2 H atoms have moved 1.1 to 1.2 Å off their sites.", "HSE06 often makes so wide a gap too narrow, by a few tenths of an eV or, in the widest, by over 2 eV, so levels may lie further from one edge or both than is given, and one just inside the true gap may be missed.", "The remaining notes are on the crystal's structure and ground state.", "Learned potentials relaxed some other structures of this formula and put them higher, and DFT didn't calculate them, so one may still be lower."], "on_the_method": {"known_error": "Twenty donors' levels were 0.13 eV from measured ones on average, but the eight deeper than 0.1 eV were 0.3 off and the worst 1.2."}}, "run_times": {"this_property": ["Our DFT code, r²SCAN single point (32 atoms, 36 k-points): 10 s on 4 vCPUs (Intel Xeon).", "Our DFT code, HSE06 single point with band energies (32 atoms, 18 k-points, bands at 2 k-points): 38 s on 16 vCPUs (AMD EPYC).", "Our DFT code, r²SCAN single point with band energies (32 atoms, 64 k-points, bands at 4 k-points): 4 s on 16 vCPUs (AMD EPYC).", "Our DFT code, r²SCAN DFPT Γ-point phonons, permittivity and Born charges with their ground state (32 atoms, 36 k-points, further k-points of its own for the field's response): 45 s on 16 vCPUs (AMD EPYC).", "pydefect, finite-size charge corrections, 11 runs: 2 to 3 s each on 4 vCPUs, summing to 25 s.", "Its runs, timed or not, include those on the perfect crystal, and the semilocal search for the defect's structures."]}}